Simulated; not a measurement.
{"formula": "YSc2Au", "space_group": "Cmcm", "property": "Bader charges", "method": {"name": "r²SCAN, with Bader's analysis of the density", "program": "our DFT code", "known_error": "In our tests on over 100 crystals, our DFT code's and VASP's mean charges of an element differed by 0.01 e in the median, and by about 0.3 e at most, in perchlorates, where our DFT code's match a calculation with all the electrons."}, "notes": ["A Bader charge is not an oxidation state: in a salt it's usually smaller, and in an alloy it also counts how the atoms share the space.", "Our own script averages the atoms' charges, and gives any maximum of the density on a bond between two like atoms of a non-metal or metalloid to those atoms.", "Electrons between the atoms, as in an electride, count as an atom's unless the density has a maximum there.", "The values leave out spin–orbit coupling.", "The remaining notes are on the crystal's structure and ground state.", "r²SCAN can give a metal moments that are too large, or that the real one lacks, and can choose the wrong order."], "structure": {"cell": {"a": 3.636, "b": 11.843, "c": 9.16}, "sites": [["Y", "4c", 0, 0.0587, 0.25], ["Sc", "8f", 0, 0.3595, 0.0573], ["Au", "4c", 0, 0.7603, 0.25]], "relaxed_in": "r²SCAN", "starting_structure": "a calculated one from the Alexandria database"}, "values": {"mean_charges_e": {"Y": 1.12, "Sc": 0.86, "Au": -2.85}, "mean_basin_volumes_Å3": {"Y": 21.7, "Sc": 19.3, "Au": 38.4}}, "ground_state": {"method": "r²SCAN", "program": "our DFT code", "energy_above_hull_meV_per_atom": 84, "magnetic_order": "ferromagnetic"}, "run_times": {"this_property": ["Our DFT code, r²SCAN single point with Bader charges (8 atoms, 576 k-points, spin-polarised): 49 s on 16 vCPUs (Intel Xeon)."]}}